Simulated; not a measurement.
{"formula": "Bi3In4S10", "space_group": "P-1", "property": "point defect", "of": {"defect": "In vacancy", "site": ["In", "2i", 0.1286, 0.8754, 0.0598]}, "method": {"name": "HSE06 supercell at one k-point, with the atoms held where r²SCAN left them after a search in PBEsol, and corrected for its size", "program": "VASP 6.6.1, with our DFT code for the band gap and the permittivities, and pydefect 0.10.1 for the correction"}, "notes": ["Charges from +3 to −1 were calculated, in a supercell of 136 atoms whose images lie 14.0 Å apart. There, at one mean-value k-point, away from Γ, VASP relaxed 17 defect structures with PBEsol, and then, with r²SCAN, the best at each charge that the defect held. A relaxation stops, often at its first step in the second functional, once it is predicted to gain under 4 meV more in the first or 8 meV in the second, and that gain is counted. One that runs out of steps may have up to 50 meV left. The size correction (after Kumagai and Oba) uses a static permittivity of 32 to 62 by axis. Of three sites it is on the one that is lowest at a charge of +1, by 0.46 and 0.59 eV in PBEsol. Its other charges were started only there, and on another site its levels may differ. Of the 16 sites that In has, only three were calculated.", "The remaining notes are on the crystal's structure and ground state.", "Without spin–orbit coupling, the gap in r²SCAN of a compound of Pb, Bi or Po can be far wider than the real one, as it is in PbTe and Bi₂Te₃.", "With spin–orbit coupling a gap in r²SCAN is usually too narrow, so it needn't be nearer the real one than the gap without."], "caution": "Some of these results are doubtful; see the notes after them.", "structure": {"cell": {"a": 7.705, "b": 11.677, "c": 17.923, "alpha": 82.18, "beta": 89.96, "gamma": 89.96}, "sites": [["Bi", "2i", 0.0764, 0.247, 0.1163], ["Bi", "2i", 0.1242, 0.4443, 0.8117], ["Bi", "2i", 0.1271, 0.3099, 0.3659], ["Bi", "2i", 0.3276, 0.751, 0.8837], ["Bi", "2i", 0.3748, 0.5397, 0.1894], ["Bi", "2i", 0.3763, 0.6893, 0.6342], ["In", "2i", 0.1254, 0.0892, 0.7618], ["In", "2i", 0.125, 0.4026, 0.5798], ["In", "2i", 0.1248, 0.957, 0.4153], ["In", "2i", 0.1286, 0.8754, 0.0598], ["In", "2i", 0.3745, 0.0435, 0.5842], ["In", "2i", 0.375, 0.5993, 0.4199], ["In", "2i", 0.3759, 0.9161, 0.2372], ["In", "2i", 0.3786, 0.1277, 0.9457], ["S", "2i", 0.1198, 0.2622, 0.9715], ["S", "2i", 0.1198, 0.4789, 0.1022], ["S", "2i", 0.1225, 0.0453, 0.2725], ["S", "2i", 0.1244, 0.6678, 0.7405], ["S", "2i", 0.1252, 0.1859, 0.6188], ["S", "2i", 0.125, 0.6173, 0.5235], ["S", "2i", 0.1253, 0.8974, 0.5603], ["S", "2i", 0.1249, 0.9797, 0.9133], ["S", "2i", 0.1261, 0.7807, 0.1971], ["S", "2i", 0.1268, 0.543, 0.3305], ["S", "2i", 0.3686, 0.5193, 0.8976], ["S", "2i", 0.3702, 0.7327, 0.0278], ["S", "2i", 0.3723, 0.9556, 0.7275], ["S", "2i", 0.3753, 0.1028, 0.4391], ["S", "2i", 0.3747, 0.2196, 0.8069], ["S", "2i", 0.3753, 0.3836, 0.4767], ["S", "2i", 0.3765, 0.0178, 0.0863], ["S", "2i", 0.3756, 0.3215, 0.257], ["S", "2i", 0.3763, 0.4563, 0.67], ["S", "2i", 0.3756, 0.8163, 0.3804]], "relaxed_in": "r²SCAN", "starting_structure": "a calculated one from the Materials Project"}, "values": {"host_band_gap_eV": 1.58, "stable_charges": [3, 1, -1], "further_charges_may_be_stable": true, "transition_levels": [{"charges": "+3/+1", "above_valence_band_eV": 0.44, "below_conduction_band_eV": 1.13}, {"charges": "+1/-1", "above_valence_band_eV": 0.55, "below_conduction_band_eV": 1.03}]}, "ground_state": {"method": "r²SCAN", "program": "our DFT code", "energy_above_hull_meV_per_atom": 9, "magnetic_order": "none"}, "notes_on_the_results": {"notes": ["VASP then ran HSE06 on six of the defect's structures and on the perfect cell, with the atoms held. Those are the states that were stable in r²SCAN or might become so, and the hybrid hasn't tested any other charge. The valence-band top is the perfect cell's highest level, moved by r²SCAN's step from its k-point to the true top, and the gap of 1.6 eV is HSE06's by our DFT code. These values leave out spin–orbit coupling, which narrows the ground state's gap by 0.28 eV.", "As the Fermi level rises through the gap, the defect's charge seems to go from +3 to +1, then −1. (+3/+1) lies 0.44 eV above the valence-band top and 1.13 eV below the conduction-band bottom. It takes more than one electron at once (negative U), and there the charge +2 lies 0.23 eV higher. (+1/−1) lies 0.55 eV above the valence-band top and 1.03 eV below the conduction-band bottom. It takes more than one electron at once (negative U), and there the charge 0 lies 0.48 eV higher.", "Counting from the valence-band top, the study from r²SCAN's energies, in the same gap, has (+3/+1) at 0.41 eV; (+1/−1) at 0.53 eV.", "At a charge of +1, its 6 nearest S (at first 2.56 to 2.74 Å away) move by up to 0.5 Å outwards and 0.2 Å inwards, and 9 atoms have between them formed 5 Bi–S bonds of 2.60 to 2.98 Å. At a charge of −1, its 6 nearest S (at first 2.56 to 2.74 Å away) move by up to 0.5 Å outwards and 0.2 Å inwards, and 4 atoms have between them formed 2 Bi–S bonds of 2.60 to 2.72 Å. At a charge of +3, its 6 nearest S (at first 2.56 to 2.74 Å away) move by up to 0.6 Å outwards and 0.2 Å inwards, and 8 atoms have between them formed 6 Bi–S bonds of 2.67 to 2.99 Å.", "The study in r²SCAN has these doubts, which the hybrid hasn't tested. A separate search, for the crystal's doping limits, found this defect lower, with a formation energy at the valence-band top of 4.43 eV at a charge of −3, though perhaps on another site. So a stable charge or a level may be missing or wrong here.", "The remaining notes are on the crystal's structure and ground state.", "The crystal's relaxation began in space group P1 with 68 atoms in the primitive cell, and ended within 0.03 Å of the higher symmetry of space group P-1.", "The ground state's band edges weren't searched for again with spin–orbit coupling, so its gap with that may be too wide."], "on_the_method": {"known_error": "This sort of defect wasn't checked systematically, but donors' levels deeper than 0.1 eV were 0.3 eV from measured ones on average, and anion vacancies' 0.5 eV."}}, "run_times": {"this_property": ["Our DFT code, r²SCAN single point, 2 runs (68 atoms): 26 s (8 k-points) and 80 s (30 k-points) on 16 vCPUs (Intel Xeon).", "Our DFT code, HSE06 single point with band energies (68 atoms, 4 k-points, bands at 3 k-points): 3.8 h on 32 vCPUs (Intel Xeon).", "Our DFT code, r²SCAN single point with band energies (68 atoms, 18 k-points, bands at 4 k-points): 94 s on 16 vCPUs (Intel Xeon).", "Our DFT code, r²SCAN DFPT Γ-point phonons, permittivity and Born charges with their ground state (68 atoms, 12 k-points, further k-points of its own for the field's response): 79 min on 16 vCPUs (Intel Xeon).", "pydefect, finite-size charge corrections, 51 runs: 2 to 7 s each on 4 vCPUs, summing to 2.7 min.", "Its runs, timed or not, include those on the perfect crystal, and the semilocal search for the defect's structures."]}}